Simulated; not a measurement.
{"material": "amorphous SiO₂/largely crystalline HfO₂ with an oxide layer of 50% Al and 50% Zr", "family": "dipole layers between amorphous silica and largely crystalline hafnia", "design": {"dopant": "Al", "codopant": "Zr", "share": 50}, "added_cations_1e14_per_cm2": {"Al": 3.63, "Zr": 3.63}, "method": "Learned potentials made this structure. NEP89 quenched the two films, and PET-MAD relaxed them, and then, with every mass set to 25 u, melted the middle of the stack at 5000 K, held it at 3200 K for 4.5 ps, cooled it to 1400 K in 9 ps and then to 100 K, and relaxed it. r²SCAN at 500 eV (PAW, Γ point, dipole correction) then relaxed it for up to 12 steps, towards 0.12 eV/Å. Atoms tagged 0 stayed where the potentials put them, and those tagged 2 moved as one body. The undoped stacks' and crystalline oxides' values were calculated beforehand in the DFT code, with the same PAW files. A threshold shift is the vacuum step of a blank, which is the same stack with a layer of HfO₂, less this stack's.", "check_against_measurements": "This method missed its check: for six elements, differences between mean shifts were 0.32 V off, where 0.25 was allowed and predicting no change gives 0.44. That supports a large change's direction, and not its size. The other quantities are unchecked. Measured with Al alone, in other stacks: +40 mV for each 10¹⁴/cm² (Suarez-Segovia et al., IEEE Electron Device Letters), and +0.12 V for 0.56 nm of its oxide (Zheng et al., IEEE Transactions on Electron Devices, 2022). No measured shift was compared for Zr.", "limits": "There is no silicon channel, gate metal or fixed charge, and the layer was put at the interface by hand. The potentials have no explicit long-range electrostatics. PET-MAD's energies favour large dipoles more than r²SCAN's do, so it probably exaggerates differences between layers. The slab's free faces can set its gap. The melt's height is fixed by an assumed volume for each oxide, which the added thickness mostly repeats.", "note": "This is one small glass. Its step scatters from glass to glass by 0.6 to 1.2 V, depending on the layer, so only the mean of many is a prediction. A state's shares are as the DFT code divides it among the atoms, and another division would give other shares.", "zero_of_the_shifts": "The blank only adds HfO₂ to HfO₂, which should shift nothing, yet its vacuum step lies 0.26 ± 0.05 V from that of the stack with no layer, for an unknown cause. So the zero of these shifts is unsure by about that much, and those from the blank were mostly more negative than the measured ones.", "threshold_shift_of_all_cells_V": {"mean": 0.092, "standard_error": 0.076, "cells": 128, "mean_from_the_stack_with_no_layer": 0.357}, "r2SCAN": {"vacuum_step_hafnia_less_silica_eV": -1.709, "slab_gap_eV": 4.06, "highest_filled_state_shares": {"O": 0.95, "Si": 0.03, "Hf": 0.0, "Zr": 0.02, "Al": 0.0}, "lowest_empty_state_shares": {"O": 0.32, "Si": 0.01, "Hf": 0.08, "Zr": 0.58, "Al": 0.01}, "threshold_shift_V": 0.71, "largest_force_left_eV_per_angstrom": 0.111, "dopants": {"Al": {"effective_coordination_number": 4.25, "oxygen_bond_angstrom": 1.815, "share_of_its_oxygens_on_Si": 0.29, "share_of_its_oxygens_on_Hf": 0.65}, "Zr": {"effective_coordination_number": 4.63, "oxygen_bond_angstrom": 2.055, "share_of_its_oxygens_on_Si": 0.56, "share_of_its_oxygens_on_Hf": 0.38}}, "Si_O_Si_bridges": 41, "oxygens_on_one_Si": 14, "O_O_bonds": 0}, "structure_from_the_learned_potentials": {"cell_angstrom": [10.5, 10.5, 29.0], "elements": "O O Si Si Si Si O Si O O O Si O O O O O O O O Si Si Si Si O O O O O O O Si O O O O O O Si O Si O O O Si Si Si Si O O Si Si Si O O O Si O O O O O O Si Si Si O O O O O O Hf O O O Hf O Hf O O Hf Hf O Hf O O O O Hf O Hf Hf O O O O O O O O O O O O O O O O Hf O O Hf Hf O Hf O O O O Hf Hf Hf O Hf Hf Hf Hf O O O O O O Hf O O O O Hf Hf O O Hf O O Zr O Al O O Al O O Al Al O O O O O O O Zr Zr Zr", "tags": "0100001111100111010100100100001000100110110110111110111110110001001100001121112222212221222111221122212121111112122221121212122112112221121121211111111111111111111111", "positions_angstrom": [[1.488, 1.186, 6.995], [3.488, 1.537, 9.696], [5.208, 3.607, 6.339], [2.001, 6.512, 8.56], [0.108, 1.765, 7.69], [2.524, 10.424, 6.769], [9.806, 3.444, 11.302], [8.538, 0.428, 12.137], [4.098, 3.633, 11.334], [2.348, 6.846, 16.054], [4.379, 1.365, 12.087], [10.142, 4.735, 7.99], [2.964, 9.984, 8.288], [9.813, 8.159, 9.818], [4.657, 9.8, 10.447], [8.76, 10.295, 13.615], [0.076, 7.246, 5.196], [0.488, 5.766, 18.18], [6.92, 10.474, 6.208], [5.198, 9.463, 13.042], [5.449, 0.636, 6.542], [6.545, 5.991, 6.481], [2.423, 5.376, 15.238], [3.738, 6.014, 6.204], [5.057, 3.62, 7.956], [6.436, 3.553, 9.949], [7.717, 6.801, 5.725], [5.443, 2.107, 5.862], [2.614, 6.814, 5.372], [1.752, 9.341, 5.837], [1.85, 7.138, 10.031], [5.653, 4.68, 9.019], [9.348, 0.839, 7.18], [1.266, 7.563, 7.564], [7.258, 7.556, 10.284], [9.539, 5.99, 7.169], [3.376, 6.123, 7.789], [2.675, 9.996, 12.203], [9.142, 4.817, 10.784], [9.103, 8.836, 6.31], [4.28, 10.212, 12.001], [0.208, 1.816, 9.31], [10.342, 3.314, 7.209], [10.022, 0.933, 11.703], [6.491, 6.404, 11.136], [9.23, 7.217, 6.125], [3.299, 2.288, 11.12], [8.332, 10.297, 15.168], [5.285, 5.755, 10.234], [9.061, 4.619, 9.188], [0.201, 2.146, 10.913], [4.172, 0.146, 9.167], [1.94, 8.776, 12.991], [7.687, 5.23, 11.463], [10.169, 5.997, 11.236], [0.746, 8.188, 12.071], [0.389, 7.376, 10.756], [7.96, 9.428, 8.405], [1.722, 2.354, 11.441], [8.136, 9.808, 11.051], [6.523, 4.466, 5.913], [3.907, 4.44, 5.776], [3.986, 0.092, 6.022], [8.277, 8.75, 9.861], [1.427, 7.761, 5.947], [8.323, 10.082, 6.978], [3.104, 7.759, 13.43], [3.808, 5.272, 14.44], [5.176, 6.732, 6.014], [1.083, 5.178, 8.6], [6.45, 5.825, 8.132], [5.37, 0.556, 8.161], [7.482, 1.86, 19.67], [7.16, 5.743, 14.945], [7.554, 4.316, 21.982], [5.743, 4.068, 16.303], [5.812, 9.716, 18.64], [9.215, 5.714, 20.067], [7.555, 8.097, 23.361], [0.559, 6.85, 21.78], [4.054, 4.322, 21.992], [5.805, 5.432, 22.265], [4.052, 8.1, 23.367], [0.478, 8.492, 18.009], [5.805, 0.188, 22.274], [0.554, 4.321, 21.991], [9.304, 1.551, 23.754], [4.057, 5.431, 18.245], [2.303, 1.556, 23.761], [4.054, 2.852, 23.385], [5.804, 1.553, 23.751], [0.56, 7.113, 19.646], [7.55, 7.085, 19.668], [5.476, 2.788, 19.457], [2.304, 9.248, 23.798], [2.304, 4.0, 23.804], [1.004, 5.424, 14.424], [9.548, 9.855, 16.232], [9.301, 3.996, 23.803], [0.557, 9.575, 21.981], [4.047, 1.602, 21.798], [4.486, 8.173, 17.903], [2.303, 6.805, 23.745], [4.101, 0.383, 18.424], [7.553, 1.598, 21.796], [7.391, 5.898, 17.954], [0.588, 0.465, 18.267], [5.872, 5.658, 20.086], [9.283, 8.251, 19.818], [7.289, 7.356, 16.143], [9.243, 2.96, 19.945], [4.042, 6.851, 21.781], [9.288, 9.782, 18.428], [0.556, 8.098, 23.366], [5.806, 9.244, 23.793], [2.304, 0.194, 22.279], [7.554, 9.571, 21.975], [2.272, 5.718, 20.106], [7.496, 8.436, 17.994], [4.053, 9.575, 21.982], [2.301, 9.84, 18.447], [0.554, 2.851, 23.386], [5.854, 4.412, 18.297], [9.306, 6.801, 23.733], [0.607, 1.866, 19.705], [9.304, 5.432, 22.265], [2.304, 5.438, 22.27], [4.101, 6.947, 19.647], [5.854, 0.45, 20.229], [5.807, 3.998, 23.804], [6.095, 3.597, 13.777], [2.306, 0.507, 20.21], [5.802, 6.804, 23.732], [0.556, 1.603, 21.799], [7.554, 2.849, 23.382], [0.477, 3.254, 18.234], [9.302, 0.472, 20.107], [9.303, 9.241, 23.791], [2.545, 9.298, 16.504], [9.319, 4.381, 18.435], [9.306, 0.188, 22.274], [2.403, 8.202, 19.646], [7.553, 6.844, 21.778], [2.153, 4.461, 18.318], [7.588, 3.23, 18.072], [9.324, 7.18, 15.664], [7.555, 3.198, 15.437], [2.637, 2.83, 19.442], [5.481, 4.956, 14.729], [5.146, 7.524, 15.332], [8.763, 3.685, 13.931], [3.716, 7.961, 16.309], [7.494, 0.41, 18.258], [5.816, 8.224, 20.003], [4.008, 1.667, 19.855], [4.857, 7.818, 13.541], [7.785, 1.27, 15.558], [5.865, 6.776, 12.568], [7.212, 9.153, 15.368], [2.363, 4.234, 16.377], [1.07, 9.21, 14.282], [7.376, 1.549, 12.085], [9.161, 4.333, 16.338], [9.535, 5.296, 14.652], [6.039, 3.0, 11.829], [0.605, 8.338, 15.931]]}, "structure_after_r2SCAN": {"cell_angstrom": [10.5, 10.5, 29.0], "elements": "O O Si Si Si Si O Si O O O Si O O O O O O O O Si Si Si Si O O O O O O O Si O O O O O O Si O Si O O O Si Si Si Si O O Si Si Si O O O Si O O O O O O Si Si Si O O O O O O Hf O O O Hf O Hf O O Hf Hf O Hf O O O O Hf O Hf Hf O O O O O O O O O O O O O O O O Hf O O Hf Hf O Hf O O O O Hf Hf Hf O Hf Hf Hf Hf O O O O O O Hf O O O O Hf Hf O O Hf O O Zr O Al O O Al O O Al Al O O O O O O O Zr Zr Zr", "tags": "0100001111100111010100100100001000100110110110111110111110110001001100001121112222212221222111221122212121111112122221121212122112112221121121211111111111111111111111", "positions_angstrom": [[1.488, 1.186, 6.995], [3.499, 1.538, 9.696], [5.208, 3.607, 6.339], [2.001, 6.512, 8.56], [0.108, 1.765, 7.69], [2.524, 10.424, 6.769], [9.828, 3.477, 11.295], [8.55, 0.459, 12.091], [4.129, 3.65, 11.289], [2.346, 6.964, 15.985], [4.395, 1.402, 12.078], [10.142, 4.735, 7.99], [2.964, 9.984, 8.288], [9.818, 8.157, 9.786], [4.675, 9.811, 10.445], [8.761, 10.338, 13.574], [0.076, 7.246, 5.196], [0.494, 5.908, 18.108], [6.92, 10.474, 6.208], [5.194, 9.519, 13.04], [5.449, 0.636, 6.542], [6.545, 5.991, 6.481], [2.432, 5.491, 15.173], [3.738, 6.014, 6.204], [5.057, 3.62, 7.956], [6.476, 3.564, 9.919], [7.717, 6.801, 5.725], [5.443, 2.107, 5.862], [2.614, 6.814, 5.372], [1.752, 9.341, 5.837], [1.847, 7.132, 10.034], [5.653, 4.68, 9.019], [9.348, 0.839, 7.18], [1.266, 7.563, 7.564], [7.268, 7.559, 10.273], [9.539, 5.99, 7.169], [3.376, 6.123, 7.789], [2.675, 10.056, 12.144], [9.144, 4.84, 10.786], [9.103, 8.836, 6.31], [4.289, 10.256, 11.982], [0.226, 1.833, 9.305], [10.342, 3.314, 7.209], [10.036, 0.964, 11.684], [6.492, 6.42, 11.119], [9.23, 7.217, 6.125], [3.312, 2.309, 11.104], [8.328, 10.406, 15.12], [5.286, 5.756, 10.234], [9.064, 4.648, 9.194], [0.218, 2.177, 10.898], [4.172, 0.146, 9.167], [1.933, 8.848, 12.934], [7.676, 5.238, 11.456], [10.147, 6.034, 11.26], [0.738, 8.236, 12.039], [0.386, 7.392, 10.742], [7.96, 9.428, 8.405], [1.738, 2.398, 11.43], [8.159, 9.811, 11.037], [6.523, 4.466, 5.913], [3.907, 4.44, 5.776], [3.986, 0.092, 6.022], [8.287, 8.751, 9.847], [1.427, 7.761, 5.947], [8.323, 10.082, 6.978], [3.096, 7.834, 13.379], [3.818, 5.376, 14.373], [5.176, 6.732, 6.014], [1.083, 5.178, 8.6], [6.45, 5.825, 8.132], [5.37, 0.556, 8.161], [7.48, 2.001, 19.595], [7.164, 5.834, 14.886], [7.552, 4.487, 21.908], [5.735, 4.19, 16.252], [5.809, 9.856, 18.562], [9.214, 5.868, 19.992], [7.553, 8.268, 23.287], [0.557, 7.021, 21.705], [4.052, 4.492, 21.917], [5.803, 5.603, 22.191], [4.051, 8.27, 23.292], [0.476, 8.63, 17.952], [5.803, 0.359, 22.199], [0.552, 4.492, 21.917], [9.302, 1.722, 23.679], [4.058, 5.579, 18.183], [2.301, 1.726, 23.687], [4.052, 3.022, 23.311], [5.802, 1.724, 23.677], [0.558, 7.255, 19.571], [7.546, 7.23, 19.596], [5.463, 2.928, 19.385], [2.302, 9.419, 23.724], [2.302, 4.171, 23.73], [1.014, 5.52, 14.363], [9.553, 9.983, 16.173], [9.299, 4.167, 23.729], [0.555, 9.746, 21.907], [4.045, 1.773, 21.724], [4.469, 8.314, 17.841], [2.301, 6.976, 23.67], [4.096, 0.523, 18.36], [7.551, 1.769, 21.722], [7.388, 6.034, 17.881], [0.587, 0.607, 18.192], [5.877, 5.813, 20.013], [9.28, 8.403, 19.761], [7.3, 7.459, 16.083], [9.248, 3.106, 19.877], [4.04, 7.022, 21.706], [9.286, 9.918, 18.366], [0.554, 8.269, 23.292], [5.804, 9.415, 23.719], [2.302, 0.365, 22.204], [7.552, 9.742, 21.9], [2.27, 5.872, 20.033], [7.502, 8.566, 17.93], [4.051, 9.746, 21.907], [2.296, 9.981, 18.372], [0.552, 3.022, 23.311], [5.85, 4.554, 18.232], [9.304, 6.972, 23.659], [0.605, 2.007, 19.627], [9.302, 5.602, 22.191], [2.302, 5.609, 22.196], [4.098, 7.098, 19.572], [5.85, 0.598, 20.15], [5.805, 4.168, 23.73], [6.102, 3.668, 13.746], [2.306, 0.654, 20.134], [5.8, 6.975, 23.657], [0.554, 1.774, 21.724], [7.552, 3.02, 23.307], [0.483, 3.394, 18.166], [9.305, 0.623, 20.032], [9.301, 9.412, 23.717], [2.539, 9.412, 16.44], [9.326, 4.518, 18.37], [9.304, 0.359, 22.2], [2.4, 8.352, 19.579], [7.551, 7.015, 21.703], [2.157, 4.6, 18.252], [7.584, 3.378, 18.029], [9.327, 7.296, 15.59], [7.556, 3.317, 15.389], [2.638, 2.974, 19.38], [5.487, 5.049, 14.661], [5.149, 7.619, 15.292], [8.764, 3.79, 13.884], [3.712, 8.081, 16.245], [7.496, 0.55, 18.19], [5.814, 8.382, 19.937], [4.008, 1.812, 19.778], [4.849, 7.874, 13.5], [7.801, 1.389, 15.492], [5.858, 6.818, 12.542], [7.202, 9.275, 15.356], [2.383, 4.36, 16.322], [1.071, 9.315, 14.219], [7.396, 1.584, 12.035], [9.164, 4.455, 16.281], [9.544, 5.405, 14.582], [6.064, 3.045, 11.794], [0.6, 8.466, 15.869]]}, "run_times": ["melt and quench of 2 cells with the learned potential PET-MAD, 64 runs (166 atoms): 2,160 to 4,729 s each on 4 vCPUs (Intel Xeon).", "r²SCAN relaxation, 128 runs (166 atoms): 83 to 837 s each on 16 vCPUs (AMD EPYC, Intel Xeon).", "HSE06 single point, 4 runs (166 atoms): 379 to 714 s each on 16 vCPUs (AMD EPYC, Intel Xeon)."]}